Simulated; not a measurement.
{"formula": "LiTlS", "space_group": "P4/nmm", "property": "point defect", "of": {"defect": "Li vacancy"}, "method": {"name": "HSE06 supercell at one k-point, with the atoms held where r²SCAN+rVV10 left them after a search in PBEsol, and corrected for its size", "program": "VASP 6.6.1, with our DFT code for the band gap and the permittivities, and pydefect 0.10.1 for the correction"}, "notes": ["Charges from +1 to −1 were calculated, in a supercell of 48 atoms whose images lie 11.1 Å apart. There, at one mean-value k-point, away from Γ, VASP relaxed seven defect structures with PBEsol, and then, with r²SCAN+rVV10, the best at each charge that the defect held. A relaxation stops, often at its first step in the second functional, once it is predicted to gain under 4 meV more in the first or 8 meV in the second, and that gain is counted. One that runs out of steps may have up to 50 meV left. The size correction (after Kumagai and Oba) uses a static permittivity of 12 to 83 by axis.", "A shallow level's depth isn't the hybrid's own, since the model takes its mass and permittivity from the study in r²SCAN.", "The remaining notes are on the crystal's structure and ground state.", "The gap in r²SCAN+rVV10 is typically 20 to 30% too narrow, by our tests.", "With spin–orbit coupling a gap in r²SCAN+rVV10 is usually too narrow, so it needn't be nearer the real one than the gap without."], "caution": "Some of these results are doubtful; see the notes after them.", "structure": {"origin_choice": 2, "cell": {"a": 3.919, "c": 8.35}, "sites": [["Li", "2a", 0.75, 0.25, 0], ["Tl", "2c", 0.25, 0.25, 0.3427], ["S", "2c", 0.25, 0.25, 0.8288]], "relaxed_in": "r²SCAN+rVV10", "starting_structure": "a calculated one, made by putting other elements into a structure from the Materials Project or the Crystallography Open Database and relaxing it with the learned potential PET-OMat"}, "values": {"host_band_gap_eV": 1.51, "stable_charges": [0, -1], "transition_levels": [{"charges": "0/-1", "above_valence_band_eV": 0.0, "below_conduction_band_eV": 1.51, "kind": "shallow acceptor"}]}, "ground_state": {"method": "r²SCAN+rVV10", "program": "our DFT code", "energy_above_hull_meV_per_atom": 34, "magnetic_order": "none"}, "notes_on_the_results": {"notes": ["VASP then ran HSE06 on two of the defect's structures and on the perfect cell, with the atoms held. Those are the states that were stable in r²SCAN or might become so, and the hybrid hasn't tested any other charge. The valence-band top is the perfect cell's highest level, moved by r²SCAN's step from its k-point to the true top, and the gap of 1.5 eV is HSE06's by our DFT code. These values leave out spin–orbit coupling, which narrows the ground state's gap by 0.15 eV.", "As the Fermi level rises through the gap, the defect's charge goes from 0 to −1. (0/−1) is shallow: no deeper state of its hole was found, and a hydrogen-like model with a calculated band mass of 0.81 free-electron masses binds it by under 0.01 eV. No positive state was found to be stable in the gap.", "Counting from the valence-band top, the study from r²SCAN+rVV10's energies, in the same gap, has (0/−1) shallow, under 0.01 eV from the valence-band top by a hydrogen-like model.", "At a charge of −1, its 4 nearest S (at first 2.43 Å away) move about 0.15 Å outwards, and its 4 nearest Li (at first 2.77 Å away) move about 0.15 Å inwards.", "In HSE06 some of the charge is in a band at a charge of 0, so that state is left out.", "These further numbers aren't settled. A state at a charge of 0 isn't counted, since some of the charge is in a band. If it is counted, then by HSE06's own states, at 0 and −1, (0/−1) lies 0.06 eV above the valence-band top. The energy of so spread a hole depends on the cell. At its one k-point, the perfect crystal's highest filled level lies 0.21 eV below the valence-band top, and the hole gains up to 0.13 eV by exchange with itself."], "on_the_method": {"known_error": "This sort of defect wasn't checked systematically, but donors' levels deeper than 0.1 eV were 0.3 eV from measured ones on average, and anion vacancies' 0.5 eV."}}, "run_times": {"this_property": ["Our DFT code, r²SCAN single point, 2 runs (6 atoms): 5 s (64 k-points) and 7 s (294 k-points) on 4 vCPUs (Intel Xeon).", "Our DFT code, r²SCAN single point with band energies, 4 runs (6 atoms): from 5 s (64 k-points, bands at 20 k-points) to 8 s (64 k-points, bands at 64 k-points) on 4 vCPUs (Intel Xeon), summing to 24 s.", "Our DFT code, HSE06 single point with band energies (6 atoms, 128 k-points, bands at 4 k-points): 35 s on 16 vCPUs (Intel Xeon).", "Our DFT code, r²SCAN DFPT Γ-point phonons, permittivity and Born charges with their ground state (6 atoms, 128 k-points, further k-points of its own for the field's response): 31 s on 16 vCPUs (Intel Xeon).", "Our DFT code, r²SCAN DFPT Γ-point phonons with their ground state (6 atoms, 432 k-points): 33 s on 16 vCPUs (Intel Xeon).", "pydefect, finite-size charge corrections, 7 runs: 1 to 2 s each on 4 vCPUs, summing to 11 s.", "Its runs, timed or not, include those on the perfect crystal, and the semilocal search for the defect's structures."]}}